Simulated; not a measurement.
{"formula": "NbRuB", "space_group": "Pmma", "property": "optical response and colour of a metal", "method": {"name": "r²SCAN", "program": "dft", "known_error": "In our tests on 21 metals, its reflectance near 633 nm missed the measured one by 4 percentage points in the median, but by 19 to 28 in copper, TiN and AuAl₂, and in an earlier test by 38 in VN."}, "notes": ["The spectrum is that of independent particles, without local fields or spin–orbit coupling. The free electrons' damping isn't calculated, but taken as 0.1 eV. The transitions between bands are smeared by 0.1 eV, and their lifetimes, which would smooth peaks and dips, are left out.", "A reflectance is a flat surface's at normal incidence, and the colour is that of its mirror reflection in daylight. They and ε are means over polarisations. The film is free-standing and has that mean ε, and the sunlight is AM1.5G. The sphere is far smaller than the wavelength, and a value for a range is a mean over photon energy.", "The lowest plasmon is taken as the first energy at which ε₁ rises through zero with an ε₂ under 2, or under 5 if that zero is sharp. The strongest peak of energy loss can lie far higher. Over 8 eV ε₁ often grazes zero, so the plasmon can be many eV wide, and another zero could have counted. Its energy hasn't been tested against measurement."], "caution": "The crystal's structure or ground state is in some doubt; see the notes after the results.", "values": {"unscreened_plasma_energy_of_free_electrons_eV": 3.29, "least_unscreened_plasma_energy_over_polarisations_eV": 1.97, "polarisation_of_plasmon_and_onset": "along b", "lowest_plasmon_eV": 23.54, "interband_onset_eV": null, "reflectance_percent": {"450 nm": 58, "550 nm": 57, "633 nm": 58, "650 nm": 58}, "permittivity_at_633_nm": {"ε1": 15, "ε2": 34}, "interband_ε2": {"0.5 eV": 43, "0.75 eV": 27, "1 eV": 23, "1.25 eV": 26, "1.5 eV": 30, "2 eV": 34, "3 eV": 26, "5 eV": 13}, "colour_CIELAB": {"L*": 80, "a*": 1, "b*": 0, "C*": 1}, "sunlight_absorbed_by_an_opaque_piece_percent": 43, "daylight_through_a_10_nm_film_percent": 13, "width_of_hyperbolic_range_eV": 0.0, "absorption_of_a_small_sphere_in_water_um2_per_um3": {"400 to 700 nm": 7.6, "700 to 1350 nm": 2.8}, "mean_interband_ε2_from_800_to_2500_nm": 28}, "structure": {"cell": {"a": 10.908, "b": 3.149, "c": 6.369}, "sites": [["Nb", "2e", 0.25, 0, 0.1434], ["Nb", "4i", 0.0439, 0, 0.7771], ["Ru", "2f", 0.25, 0.5, 0.7966], ["Ru", "4j", 0.1254, 0.5, 0.4273], ["B", "2e", 0.25, 0, 0.5491], ["B", "4j", 0.0826, 0.5, 0.0493]], "relaxed_in": "r²SCAN", "starting_structure": "a calculated one from the Materials Project"}, "ground_state": {"method": "r²SCAN", "program": "dft", "energy_above_hull_meV_per_atom": 9, "magnetic_order": "none"}, "notes_on_the_results": {"notes": ["The DFT code found the electrons' ground state again for the spectrum, with its own PAW datasets, at the structure that an earlier build had relaxed. The spectrum's ε₁ includes, at each photon energy, the part from the empty bands above those that are summed, and from the atoms' cores where their datasets allow that.", "The free electrons' plasma energy is 3.29 eV (2.6 along a, 4.7 along b and 2.0 along c). The plasmon is given for light polarised along b, where the crystal conducts best. That polarisation's ε₁ first rises through zero at 1.01 eV, but with an ε₂ of 27 that is too damped to count as a plasmon. The lowest zero that is sharp, or has little loss, is the plasmon at 23.54 eV.", "Up to 8 eV, the mean ε₂ of the transitions between bands has a local peak of 34 at 1.9 eV. For light polarised along b, the ε₂ of the transitions between bands is already over 1 at 0.3 eV, the lowest energy that is looked at, so no onset is given. A clear window, in which it stays under 1 just above the plasmon, is looked for only where the plasmon lies under 5 eV.", "At 633 nm, depending on the polarisation, it reflects 61% along a, 58% along b and 55% along c, a contrast of 5 points by the unrounded values.", "The absorption of a small sphere of it in water has no strong, clear peak between 0.5 and 5 eV, but rises to 41 μm² per μm³ by 5 eV. The sphere's plasmon needs ε₁ near −3.5 and a small ε₂.", "From 0.31 eV to 1.01 eV, ε₁ is negative for one polarisation and positive for another, and that is the widest of several such stretches. But to count as hyperbolic it has to be larger in size than ε₂ in both, and no such range is 0.05 eV wide. Within that stretch it comes nearest at 0.66 eV, where ε is 10 + 26i along a, −28 + 43i along b and 17 + 28i along c.", "The remaining notes are on the crystal's structure and ground state.", "Learned potentials relaxed some other structures of this formula and put them higher, and DFT didn't calculate them, so one may still be lower."]}, "run_times": {"this_property": ["r²SCAN single point with independent-particle optics (18 atoms, 270 k-points, 134 empty bands, k·p interpolation between 135 of the k-points): 84 s on 16 vCPUs (Intel Xeon)."]}}